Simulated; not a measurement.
{"formula": "K2ScPuO4", "space_group": "P2/m", "property": "relaxed structure and formation energy", "method": {"name": "r²SCAN", "program": "dft", "known_error": "On compounds of Pa to Cm in our tests, with or without rVV10, it missed over 50 measured formation enthalpies by 0.07 to 0.08 eV per atom and 147 volumes by 2.2% on average."}, "notes": ["A learned potential took the relaxation's first steps, and DFT finished it. No distortion of lower symmetry was looked for, except any that an order of spins or orbitals brings, so the crystal may be unstable against one.", "The values with spin–orbit coupling rest on a further run, with no atom moved and the spins started along c. All the others leave it out. With Pa to Cm we haven't tested the coupling's effect on the formation energy against measurement, and it can differ much between functionals and between programs.", "The hull is built from a list of measured and predicted phases of these elements, in the same method. Most of those were relaxed by a learned potential and then loosely by DFT, which in a few left the potential's cell as it was.", "In our tests the cohesive energies of 22 transition metals missed by 0.4 eV per atom on average, and a compound carries its elements' errors in proportion.", "In our tests the cohesive energies of Th to Cm missed by up to 1 eV per atom.", "The density takes Pu's mass number as 244.", "A label such as K1 counts that element's sites, in the structure's order.", "The formation energy is relative to bcc K, hcp Sc (ferromagnetic in r²SCAN, unlike the real metal; the moments lower that metal by about 40 meV per Sc atom), distorted δ-Pu (not its usual form, antiferromagnetic in r²SCAN, unlike the real metal) and O₂ molecules.", "Our list of phases has no other structure of this formula, so none was compared.", "A partly filled 5f shell has several states in r²SCAN, and a calculation can end in one that is up to 0.1 eV per atom above the lowest, with another gap and another ranking of the magnetic orders.", "The moments on plutonium are the spins alone, without the orbital moment, which opposes the spin and is usually as large or larger. The real moments on plutonium, and their order, may be quite different, or they may vanish. With five 5f electrons plutonium's real moment is about 1 μB at most, and with six it is zero, so a larger spin here doesn't mean a larger real moment.", "Plutonium has no stable isotope, so this crystal is radioactive.", "Its gap is called direct or indirect in the zone of the magnetic cell, which is 4 times as large as the crystal's primitive cell and folds its bands. r²SCAN puts the filled 5f levels of plutonium too high and the empty ones too low, so the real gap may be much wider than r²SCAN's, as it was by 1.5 to 2 eV in our tests of three dioxides.", "With spin–orbit coupling a gap in r²SCAN is usually too narrow, so it needn't be nearer the real one than the gap without.", "r²SCAN can choose the wrong magnetic order, or give one to a crystal that really has none."], "caution": "Some of these results are doubtful; see the notes after them.", "values": {"formation_energy_eV_per_atom": -2.832, "energy_above_hull_meV_per_atom": 40, "cohesive_energy_eV_per_atom": 5.37, "band_gap_eV": 0.76, "gap_is_direct": false, "least_direct_gap_eV": 0.84, "density_g_per_cm3": 5.78, "volume_Å3_per_atom": 15.47, "magnetic_order": "antiferromagnetic", "kind_of_order_is_decided_in_this_method": true, "net_moment_μB_per_formula_unit": 0.0, "formation_energy_with_spin_orbit_eV_per_atom": -2.826, "band_gap_with_spin_orbit_eV": 0.59, "dimensions_of_bonding": 3, "is_polar": false, "nearest_neighbours_Å": {"Sc–O": 2.15, "Pu–O": 2.35, "K–O": 2.7}, "neighbours": {"K1": "6 O (4 at 2.70 and 2 at 2.71 Å)", "K2": "6 O (4 at 2.82 and 2 at 2.86 Å) [KO₆ octahedron, angles 74 to 106°]", "Sc": "6 O (2 at 2.15 and 4 at 2.21 Å) [ScO₆ octahedron, angles 80 to 100°]", "Pu": "6 O at 2.35 Å [PuO₆ octahedron, angles 78 to 102°]", "O1": "2 Sc at 2.21 Å, 1 Pu at 2.35 Å and 3 K (1 at 2.71 and 2 at 2.82 Å)", "O2": "1 Sc at 2.15 Å, 2 Pu at 2.35 Å and 3 K (2 at 2.70 and 1 at 2.86 Å)"}, "shortest_distances_of_other_pairs_Å": {"K–K": 3.38, "Sc–Sc": 3.38, "Pu–Pu": 3.38, "Sc–Pu": 3.42, "K–Sc": 3.64, "K–Pu": 3.64}, "lowest_mixture_of_other_formulas": [{"formula": "KPuO2", "space_group": "R-3m", "share_of_atoms": 0.5, "formation_energy_eV_per_atom": -2.72, "structure_is_from": "Alexandria"}, {"formula": "KScO2", "space_group": "R-3m", "share_of_atoms": 0.5, "formation_energy_eV_per_atom": -3.025, "structure_is_from": "the Materials Project"}], "energy_above_that_mixture_meV_per_atom": 40}, "structure": {"cell": {"a": 5.944, "b": 3.381, "c": 6.454, "beta": 107.37}, "sites": [["K", "1a", 0, 0, 0], ["K", "1e", 0.5, 0.5, 0], ["Sc", "1f", 0, 0.5, 0.5], ["Pu", "1g", 0.5, 0, 0.5], ["O", "2m", 0.2102, 0, 0.6803], ["O", "2n", 0.2453, 0.5, 0.3125]], "relaxed_in": "r²SCAN", "before_relaxation": {"source": "a calculated one from the Alexandria database", "space_group": "P2/m", "cell": {"a": 5.913, "b": 3.427, "c": 6.517, "beta": 107.45}, "sites": [["K", "1a", 0, 0, 0], ["K", "1e", 0.5, 0.5, 0], ["Sc", "1f", 0, 0.5, 0.5], ["Pu", "1g", 0.5, 0, 0.5], ["O", "2m", 0.2124, 0, 0.6809], ["O", "2n", 0.2545, 0.5, 0.3157]]}}, "notes_on_the_results": {"notes": ["Through its 6 O, Sc shares edges with 2 Sc and 4 Pu. Through its 6 O, Pu shares edges with 4 Sc and 2 Pu. That count leaves out K.", "Its band edges weren't searched for again with spin–orbit coupling, so its gap with that may be too wide."]}, "run_times": {"relaxation_and_ground_state": ["The learned potential PET-OMat, first guess at the structure, which DFT may not use (8 atoms): 8 s on 4 vCPUs (AMD EPYC).", "r²SCAN single point, 14 runs (spin-polarised): from 28 s (8 atoms, 100 k-points, light settings) to 2.0 min (8 atoms, 288 k-points) on 4 vCPUs (Intel Xeon), summing to 9.5 min.", "r²SCAN single point, 7 runs (spin-polarised): from 21 s (32 atoms, 30 k-points, light settings) to 2.0 min (32 atoms, 96 k-points) on 16 vCPUs (Intel Xeon), summing to 5.2 min.", "r²SCAN relaxation, 3 runs (spin-polarised): from 72 s (8 atoms, 144 k-points, 7 steps) to 3.9 min (32 atoms, 45 k-points, 7 steps) on 16 vCPUs (Intel Xeon), summing to 7.0 min.", "r²SCAN single point with band energies, 3 runs (32 atoms, spin-polarised): from 37 s (24 k-points, bands at 10 k-points) to 3.0 min (96 k-points, bands at 92 k-points) on 16 vCPUs (Intel Xeon), summing to 5.0 min.", "r²SCAN+SOC single point with band energies (32 atoms, 24 k-points, bands at 10 k-points): 10 min on 16 vCPUs (Intel Xeon).", "Together these used 7.9 vCPU-hours."]}}